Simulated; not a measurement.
{"formula": "Cu2HgSiSe3S", "space_group": "Cm", "property": "large polarons", "method": {"name": "r²SCAN, by Fröhlich's model and Feynman's solution of it, from the band masses, the Born charges and the vibrations at Γ", "program": "dft", "known_error": "In our tests on six simple semiconductors and halides, the electrons' coupling lay within 20% of the value that follows from measurements in five (listed by Devreese, arXiv:cond-mat/0004497) and was half of it in CuCl (whose measured phonon we took from memory), and holes, edges of d or f bands and compounds of Pb, Bi or Po weren't tested."}, "notes": ["Spin–orbit coupling is left out. Where an edge is made of the levels of Hg or Se, other than s levels, it can change that carrier's mass severalfold, and the other values change with the mass.", "Masses are in electron masses, at the polar phonons' energy from each band edge, and α is the Fröhlich coupling. The model leaves out short-range forces, which can trap a carrier whatever its α.", "The remaining notes are on the crystal's structure and ground state.", "r²SCAN puts Cu's and Ag's filled d levels too high, so such a compound's gap is typically 0.6 to 1.1 eV too narrow, and can close."], "caution": "Some of these results are doubtful; see the notes after them.", "structure": {"cell": {"a": 8.026, "b": 8.051, "c": 6.669, "beta": 126.51}, "sites": [["Cu", "4b", 0, 0.2351, 0], ["Hg", "2a", 0.501, 0, 0.4883], ["Si", "2a", 1.0006, 0, 0.4774], ["Se", "2a", 0.6435, 0, 0.2122], ["Se", "4b", 0.1289, 0.2204, 0.7511], ["S", "2a", 0.0912, 0, 0.2314]], "relaxed_in": "r²SCAN", "starting_structure": "a calculated one from the Open Quantum Materials Database"}, "values": {"electron_frohlich_coupling": null, "electron_polaron_binding_meV": null, "electron_polaron_mass_m_e": null, "hole_frohlich_coupling": null, "hole_polaron_binding_meV": null, "hole_polaron_mass_m_e": null, "mean_longitudinal_polar_phonon_meV": null}, "ground_state": {"method": "r²SCAN", "program": "dft", "energy_above_hull_meV_per_atom": 11, "magnetic_order": "none"}, "notes_on_the_results": {"notes": ["A polar vibration is so soft that the coupling depends on small errors in the forces. The lowest polar one lies at 34 cm⁻¹, and its kinetic energy is 53% Hg, 23% Se and 23% Cu. Adding (2.5 meV)² to the square of each vibration's energy changes the coupling by more than our limit of 8%.", "ε∞ is 10.46 and ε₀ is 15.5, and 1/ε∞ − 1/ε₀, as a mean over directions, is 0.0308. The longitudinal polar modes that screen most lie between 5 and 50 meV. One mean stands for them only roughly. Of all this, only ε∞ counts as a value.", "Electrons, at Γ: the conductivity mass is 0.093, and α uses ⟨√m⟩² = 0.094. Summed over the polar modes, α is 0.29, and with a mean phonon of 17 meV the length √(ħ/2mω) is 48.8 Å. The polaron is bound by 5.0 meV, and its mass is 0.098. None of these numbers for the electrons counts as a value, since they rest on that soft vibration.", "Holes, at Γ: the conductivity mass is 0.41, and α uses ⟨√m⟩² = 0.60, over 2 bands. Summed over the polar modes, α is 0.74, and with a mean phonon of 17 meV the length √(ħ/2mω) is 19.2 Å. The polaron is bound by 12.8 meV, and its mass is 0.51. With the band's anisotropy, the coupling is taken to add to the polaron's mass as α = 1.20 would in a round band. By direction and band, the masses run from about 0.099 to 3.0 or more, so one mass stands for them only roughly. None of these numbers for the holes counts as a value, since they rest on that soft vibration.", "With so narrow a calculated gap, ε∞ and a light band's mass can be far off, and the polarons' values with them."]}, "run_times": {"this_property": ["r²SCAN DFPT Γ-point phonons, permittivity and Born charges with their ground state (8 atoms, 245 k-points, further k-points of its own for the field's response): 2.6 min on 16 vCPUs (AMD EPYC).", "r²SCAN single point with band energies, 2 runs (8 atoms, 128 k-points): 19 s (bands at 15 k-points) and 30 s (bands at 105 k-points) on 4 vCPUs (AMD EPYC).", "Together these used 45 vCPU-minutes."]}}